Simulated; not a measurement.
{"title": "Selective deposition: MoO₂Cl₂ [dichlorodioxomolybdenum] on a layer of the inhibitor aniline on amorphous Ta₂O₅ with 4.7 OH per nm²", "layer": {"each_molecule_binds_by": "aniline + OH* → C₆H₆N* + H₂O", "molecules_in_the_full_cell": 5, "molecules_per_nm2": 3.9, "note": "The layer is taken as given here, whether or not it would form and last at a process's temperature."}, "notation": "A star marks what is bound to the surface, and an inhibitor's group is written as its formula in square brackets.", "series": [{"series": "Selective deposition: MoO₂Cl₂ [dichlorodioxomolybdenum] on a layer of aniline on each surface", "what_changes": "the surface"}, {"series": "Selective deposition: each precursor on a layer of aniline on amorphous Ta₂O₅ with 4.7 OH per nm²", "what_changes": "the precursor"}, {"series": "Selective deposition: MoO₂Cl₂ [dichlorodioxomolybdenum] on a layer of each inhibitor on amorphous Ta₂O₅ with 4.7 OH per nm²", "what_changes": "the inhibitor"}], "method": {"slab": "The slab was cut from a glass that the learned potential PET-MAD-S 1.6 quenched from the melt, and that r²SCAN+rVV10 relaxed to zero stress. Its lower part is held, and carries three split water molecules. That potential placed the water, and annealed the slab, and r²SCAN+rVV10 then chose among several forms. Learned potentials proposed the layer's packing. For this record DFT relaxed all but the 49 held atoms of the slab's 157 (Ta₂₄C₃₀H₃₇N₅O₆₁), in a periodic cell of 11.13 by 11.42 Å at 92° (1.27 nm²) that is 30 Å high. Those atoms and that height are the full layer's.", "dft": "Plane-wave PAW DFT in our DFT code, with a cutoff of 540 eV (around which the plane waves fade out), the Γ point alone, Gaussian smearing of 0.01 eV and a dipole correction. Each gas is one molecule in a box, at the same cutoff. Structures were converged on r²SCAN+rVV10's own forces, to 0.05 eV/Å, or at worst 0.1, unless a doubt says otherwise, by our optimiser, in which a learned potential only chooses the next point. Each energy is then a single point with a search for lower electronic states, magnetic ones included. The values in HSE06-D3(BJ), optB88-vdW and rev-vdW-DF2 are such single points on r²SCAN+rVV10's structures, and not those methods' own minima or saddles. VASP 6.6.1 repeated r²SCAN+rVV10's single points, with its own PAW datasets and a cutoff of 600 eV.", "search": "The structures were proposed by the potential PET-MAD (PET-MAD-S 1.6, learned from r²SCAN without spin), with D3(BJ) added. For binding, the whole precursor was dropped on the layer from up to 32 starts, and the lowest were briefly annealed with the layer. A reaction's own start counts as bound too, unless the potential's way in to it has a hump that would hinder it. A lower start behind such a hump is noted, or listed as a reaction if it binds by over 1.8 eV. Each search's energies count from the lowest, in DFT, of a few forms of the layer alone, among them any lower one that it had itself made. These reactions were searched, unless a note says otherwise: the sort that is fastest on the clean face and up to two others, at the roomiest places that the layer leaves, and the likeliest of a few sorts of attack on the inhibitor. For each, the precursor was lowered into the layer from up to 32 starts, held with its bonds half made, and annealed. The lowest structures were climbed to saddles, or scanned along those bonds. Where the top was low, the precursor was also drawn back out by stages, to look for a higher point on its way in. DFT then converged the best path's top and its products, but didn't follow the path between them. A saddle has a negative curvature in DFT along the reacting bonds, and may have soft unstable motions besides. Where none was reached, the top is a structure that springs held, without the springs' energy, which can lie above or below the true saddle. Where the way in has a top too, the values are for the one whose free energy at 500 K is estimated to be higher, and each rate takes whichever is higher by its own method and temperature. A second learned potential also annealed some of the best structures, and its structure is used where DFT found that clearly lower. A lower pose or path, or another reaction altogether, may exist.", "states": "All of these are r²SCAN+rVV10's, unless a key names another method. An atom's number is its place in the cell, and a bonded neighbour is any atom within about 1.3 times the sum of the covalent radii, which at a saddle can be a mere contact. Energies count from the surface before the step, with any arriving gas far away. Atoms' moments are Hirshfeld's. A slab's gap and edges are those of the whole thin slab at its k-points, surface states and underside included, so they aren't the material's own. The dipole is the whole cell's, and is positive where its positive end is on top. The room above a site is the mean distance to the inhibitors' nearest heavy atom from points 1.5, 3 and 4.5 Å above it, each counted up to 6 Å. Positions are those of the precursor and the atoms that hold it, with the vacuum along +z.", "rates": "Rates are by transition-state theory, from each named method's energies on r²SCAN+rVV10's structures, with a value for each temperature. The spread is the range of the methods' logarithms. rev-vdW-DF2 and optB88-vdW are close kin, so their agreement shows little. Gases are ideal, with their translation, rigid rotation, symmetry number and spin. Calculated vibrations are r²SCAN+rVV10's harmonic ones, of the whole molecule and of the surface's light atoms that it engages. A small imaginary one counts as real, and any under 50 cm⁻¹ is raised to that. Vibrations from the clean face are r²SCAN+rVV10's harmonic ones for the same sort of state without the inhibitor, so they leave out any entropy that crowding takes. Estimated vibrations come from a rule of ours, which turns a gas's rigid motions into soft vibrations and is fitted to calculated ones, so their prefactors are only typical ones. On 919 calculated states, most of them outside that fit, it misses the free energy's thermal part by 12% on average (about 13-fold in a rate at 280 °C), and by far more with bulky ligands, so it's shifted to match a like calculated state where there is one. Every site is taken to cover 0.2 nm², to match the calculated one, to ignore its neighbours and to trap each molecule that strikes it while it's empty. Desorption follows from that by detailed balance. “At once” marks a constant over kT/h, about 10¹³ s⁻¹, where this theory fails and no spread is given. A reaction's rate is how fast an unreacted site is converted for good, if that were its only reaction. A product can fall back until its by-product leaves, or until a further step uses it up, which is assumed to take a second. Only the time that a site spends unreacted is counted, so a rate can exceed that step's. The rate includes the wait for a molecule, so it can't exceed the collisions, and methods that all reach that limit may still differ on the barrier. Tunnelling, other conformers and a weakly bound molecule's free gliding are left out, so the spread isn't the whole error. These are single steps on an ideal face, and not rates of growth."}, "known_errors": ["This method's transition states missed our check against measurements: r²SCAN+rVV10 put 18 of 19, mostly of small molecules on silicon and metals, lower against the gas than experiments do, and was off by 0.38 eV on average (76% of their mean size, or 3.7 decades in a rate at 250 °C), and rev-vdW-DF2 by 0.30 eV (59%). A second check judged r²SCAN+rVV10's mean errors by pass marks that we fixed beforehand. Its measurements are mostly of small molecules, and its desorptions mostly of weakly bound ones, near 200 K. The 55 free-energy barriers to desorption from metals were 22% off, mostly too high, which passes, but is no better than guessing one value for all (rev-vdW-DF2 was 30% off, mostly too low, and misses). Without Au and Ag r²SCAN+rVV10's error is 32%, which would miss. The 31 on bare oxides and graphite were 18% off, which passes (rev-vdW-DF2 was 29% off, and misses). The 20 prefactors of desorption were 1.5 decades off, mostly too high, which only just passes, but is no better than guessing one value for all. The 16 free-energy barriers to a first reaction on metals were 26% off, mostly too low, which misses (rev-vdW-DF2 was 26% off, mostly too low, and misses). The 14 free-energy barriers to a layer's decomposition on metals were 51% off, mostly too high, which misses, and is no better than guessing one value for all (rev-vdW-DF2 was 50% off, and misses). The worst was four times too high, in a perfect layer that left its fragments no free site, and 3 more layers gave no value. The 10 chances that a precursor reacts at a collision were 4.2 decades off, too high in 8, which misses, and is no better than guessing one value for all (rev-vdW-DF2 was 4.0 decades off, too high in 8, and misses). About half of those references are our estimates from the dose that saturates a face, whereas the calculation is for its best site. The 12 chances that H₂ or CH₄ reacts at a collision with a metal were 1.6 decades off, too high in 12, which passes (rev-vdW-DF2 was 1.0 decades off, too high in 10, and passes). The 43 full layers' densities were 27% off, which misses. On metals the outcome was right for 42 of 43 molecules that react on heating, and 18 of 27 that leave whole, which misses. Another 5 of its slowest cases hadn't ended. No rate was checked for a precursor of Mo, Ru or Hf, on a native oxide, or for any precursor on a layer.", "The layer is one packing in a small periodic cell, on an ideal slab, and a missing molecule repeats in every cell. A real layer has a range of gaps, and boundaries and dirt, and can spread aside to make room. A co-reactant can also change it, as by hydrolysing a silane's remaining ligands. So these numbers don't say whether a real film grows. No barrier in a layer has been checked against a measurement.", "Forty cases on layers were searched again, from another seed and with twice the effort. In r²SCAN+rVV10, 76 bound states moved by 0.06 eV on average (5% of the binding), and three were lower by 0.2 to 0.9 eV. 126 reactions' tops moved by 0.15 eV (13% of their mean distance from the gas's level): 12 were lower by 0.2 to 1.3 eV, and 14 higher by 0.2 to 1.0. So the fastest rate at 250 °C moved over a hundredfold on 17 of 75 faces. Both searches share their potentials and their rules for sites, and can miss the same path.", "Outside the rates, energies are electronic ones, extrapolated to no smearing, with no zero-point, thermal or entropy terms and no spin–orbit coupling. They hold for this slab and coverage, and the slab's size wasn't varied for this case.", "These are calculated steps on ideal slabs, and no forecast of whether or where a film grows, even where the methods agree. A rule that we built on such steps called 22 of 50 published cases of selective deposition rightly (44%), where always saying “no selectivity” gets 25.", "The Ta₂O₅ slab isn't in its lowest form. The values here count from the slab as it was prepared, unless they say otherwise."], "doubts": ["This is one patch of 1.3 nm² of one glass, whose sites differ from each other and from other patches'."], "on_the_full_layer": {"the_layer_alone": {"room_above_the_roomiest_site_Å": 3.3, "gap_eV": {"r²SCAN+rVV10": 1.63, "HSE06-D3(BJ)": 2.3}, "band_edges_from_the_vacuum_eV": {"r²SCAN+rVV10": {"highest_filled": -4.81, "lowest_empty": -3.19}, "HSE06-D3(BJ)": {"highest_filled": -5.17, "lowest_empty": -2.87}}, "dipole_e_Å": 0.25}, "binding": {"value": {"quantity": "adsorption energy of the whole precursor, which is negative where it binds", "eV": {"r²SCAN+rVV10": -0.54, "HSE06-D3(BJ)": -0.67, "optB88-vdW": -0.61, "rev-vdW-DF2": -0.44, "r²SCAN+rVV10 in VASP": -0.54}, "agreement": "The slab's 4 methods with dispersion agree on the sign, and span 0.23 eV, or 43% of r²SCAN+rVV10's value."}, "held_by": "no bond or hydrogen bond, going by distances", "shortest_distances_Å": {"its Mo to an inhibitor's C": 3.37}, "height_of_its_Mo_above_the_undisturbed_layer's_highest_heavy_atom_Å": -0.5, "bader_charge_of_the_bound_molecule_e": -0.05}, "reactions": [{"sort": "an attack at the inhibitor's own N–H", "equation": "[C₆H₅N]H* + MoO₂Cl₂ → [C₆H₅N]MoOCl₂(OH)*", "outcome": "DFT converged a saddle, which in the learned potential leads from the whole precursor to the products. On the way in between the inhibitors, the potential found no hump that lay above both its own top of the reaction and a level 1.1 eV under the gas.", "values": [{"quantity": "energy of the saddle, from the layer and the gas apart", "eV": {"r²SCAN+rVV10": 0.77, "HSE06-D3(BJ)": 0.67, "optB88-vdW": 0.89, "rev-vdW-DF2": 1.18, "r²SCAN+rVV10 in VASP": 0.75}, "agreement": "The slab's 4 methods with dispersion agree on the sign, and span 0.51 eV, or 66% of r²SCAN+rVV10's value."}, {"quantity": "barrier, from the bound precursor to the saddle", "eV": {"r²SCAN+rVV10": 1.31, "HSE06-D3(BJ)": 1.34, "optB88-vdW": 1.49, "rev-vdW-DF2": 1.62, "r²SCAN+rVV10 in VASP": 1.29}, "agreement": "The slab's 4 methods with dispersion span 0.31 eV, or 24% of r²SCAN+rVV10's value."}, {"quantity": "reaction energy with all the products on the surface, from the layer and the gas apart", "eV": {"r²SCAN+rVV10": 0.35, "HSE06-D3(BJ)": 0.4, "optB88-vdW": 0.27, "rev-vdW-DF2": 0.54, "r²SCAN+rVV10 in VASP": 0.33}, "agreement": "The slab's 4 methods with dispersion agree on the sign, and span 0.27 eV, or 77% of r²SCAN+rVV10's value."}], "states": [{"state": "the reaction's top", "energy_eV": 0.77, "lengths_Å": {"H126–O159": 1.16, "Mo158–N119": 2.4, "N119–H126": 1.4}, "height_of_its_Mo_above_the_undisturbed_layer's_highest_heavy_atom_Å": -2.6, "bonded_neighbours_Å": {"N119": "C120 1.40, Ta72 1.97, Mo158 2.40", "H126": "O159 1.16, Mo158 2.11", "Mo158": "O160 1.79, O159 1.80, H126 2.11, Cl162 2.27, Cl161 2.28, N119 2.40", "O159": "H126 1.16, Mo158 1.80"}, "bader_charges_e": {"N119": -1.43, "H126": 0.56, "Mo158": 2.26, "O159": -0.97}, "moments_muB": {"cell": 0.0, "Mo158": -0.77, "N93": 0.38, "C97": 0.23, "C95": 0.17}, "gap_eV": {"r²SCAN+rVV10": 0.57, "HSE06-D3(BJ)": 1.21}, "dipole_e_Å": 0.12}, {"state": "the products on the surface", "energy_eV": 0.35, "lengths_Å": {"H126–O159": 0.97, "Mo158–N119": 1.93, "N119–H126": 2.7}, "height_of_its_Mo_above_the_undisturbed_layer's_highest_heavy_atom_Å": -2.7, "bonded_neighbours_Å": {"N119": "C120 1.39, Mo158 1.93, Ta72 2.15", "H126": "O159 0.97", "Mo158": "O160 1.74, O159 1.89, N119 1.93, Cl162 2.29, Cl161 2.32", "O159": "H126 0.97, Mo158 1.89"}, "bader_charges_e": {"N119": -1.3, "H126": 0.59, "Mo158": 2.45, "O159": -1.08}, "gap_eV": {"r²SCAN+rVV10": 0.35, "HSE06-D3(BJ)": 0.77}, "dipole_e_Å": 0.26}], "positions_Å": {"the reaction's top": "Ta72 8.05 3.89 16.17; N119 7.42 4.71 17.86; C120 7.06 5.87 18.54; H126 7.20 3.66 18.77; Mo158 9.29 3.75 19.02; O159 7.73 3.07 19.61; O160 9.82 3.76 17.31; Cl161 10.76 2.41 20.13; Cl162 9.83 5.63 20.16"}}], "not_searched": ["The layer leaves no site for exchange of its Cl with the face's O–H.", "The layer leaves no site for addition of the face's O–H to its oxo ligand."], "rates": {"celsius": [250, 400, 550], "gas_pressure_Pa": 10, "log10_collisions_with_a_site_per_second": [4.2, 4.2, 4.1], "the_whole_molecule": {"vibrations": "estimated", "entropy_of_adsorption_J_per_mol_K_at_400_C_and_1_bar": -163, "desorption": {"log10_rate_constant_per_second": {"r²SCAN+rVV10": [12.6, "at once", "at once"], "rev-vdW-DF2": ["at once", "at once", "at once"], "optB88-vdW": [12.0, 13.0, "at once"], "HSE06-D3(BJ)": [11.3, 12.5, 13.2]}}, "log10_share_of_sites_taken_if_it_did_not_react": {"r²SCAN+rVV10": [-8.4, -9.3, -9.9], "rev-vdW-DF2": [-9.3, -10.1, -10.5], "optB88-vdW": [-7.8, -8.8, -9.5], "HSE06-D3(BJ)": [-7.1, -8.3, -9.1], "spread": [2.2, 1.8, 1.4]}}, "reactions": [{"equation": "[C₆H₅N]H* + MoO₂Cl₂ → [C₆H₅N]MoOCl₂(OH)*, where the inhibitor's group is in square brackets", "note": "By r²SCAN+rVV10 at 250 °C its product mostly falls back, so its rate rests on the assumed further step, and would be higher if that is quicker.", "vibrations": "estimated", "over_its_transition_state_from_the_bound_molecule": {"log10_prefactor_per_second_at_400_C": 10.8, "arrhenius_activation_energy_eV_at_400_C": {"r²SCAN+rVV10": 1.19, "rev-vdW-DF2": 1.5, "optB88-vdW": 1.37, "HSE06-D3(BJ)": 1.22}, "log10_rate_constant_per_second": {"r²SCAN+rVV10": [-0.7, 1.9, 3.5], "rev-vdW-DF2": [-3.6, -0.4, 1.6], "optB88-vdW": [-2.4, 0.5, 2.4], "HSE06-D3(BJ)": [-0.9, 1.7, 3.4], "spread": [2.9, 2.3, 1.9]}}, "log10_reverse_rate_constant_per_second": {"r²SCAN+rVV10": [9.1, 10.0, 10.6], "rev-vdW-DF2": [7.0, 8.4, 9.3], "optB88-vdW": [7.2, 8.5, 9.4], "HSE06-D3(BJ)": [10.6, 11.2, 11.6], "spread": [3.6, 2.8, 2.3]}, "log10_rate_of_first_reaching_its_product_per_site_per_second": {"r²SCAN+rVV10": [-9.0, -7.4, -6.4], "rev-vdW-DF2": [-13.0, -10.5, -8.8], "optB88-vdW": [-10.2, -8.3, -7.1], "HSE06-D3(BJ)": [-8.0, -6.6, -5.7], "spread": [5.0, 3.9, 3.1]}, "log10_rate_per_site_per_second": {"r²SCAN+rVV10": [-18.2, -17.4, -17.0], "rev-vdW-DF2": [-20.0, -18.8, -18.1], "optB88-vdW": [-17.4, -16.8, -16.5], "HSE06-D3(BJ)": [-18.6, -17.8, -17.3], "spread": [2.6, 2.0, 1.6]}}]}}, "on_the_layer_with_one_molecule_missing": {"the_layer_alone": {"room_above_the_roomiest_site_Å": 3.1, "gap_eV": {"r²SCAN+rVV10": 1.69, "HSE06-D3(BJ)": 2.37}, "band_edges_from_the_vacuum_eV": {"r²SCAN+rVV10": {"highest_filled": -4.84, "lowest_empty": -3.15}, "HSE06-D3(BJ)": {"highest_filled": -5.21, "lowest_empty": -2.83}}, "dipole_e_Å": 0.25}, "binding": {"value": {"quantity": "adsorption energy of the whole precursor, which is negative where it binds", "eV": {"r²SCAN+rVV10": -0.65, "HSE06-D3(BJ)": -0.76, "optB88-vdW": -0.7, "rev-vdW-DF2": -0.47, "r²SCAN+rVV10 in VASP": -0.66}, "agreement": "The slab's 4 methods with dispersion agree on the sign, and span 0.29 eV, or 45% of r²SCAN+rVV10's value."}, "held_by": "bonding of its Mo to the face's O", "shortest_distances_Å": {"its Mo to the face's O": 2.34}, "height_of_its_Mo_above_the_undisturbed_layer's_highest_heavy_atom_Å": -0.6, "bader_charge_of_the_bound_molecule_e": -0.11}, "reactions": [{"sort": "exchange of its Cl with the face's O–H", "equation": "O–H* + MoO₂Cl₂ → O–MoO₂Cl* + HCl"}, {"sort": "addition of the face's O–H to its oxo ligand", "equation": "O–H* + MoO₂Cl₂ → O–MoOCl₂(OH)*"}, {"sort": "an attack at the N that anchors the inhibitor, with a ligand going to the face's Ta", "equation": "[C₆H₆N]* + MoO₂Cl₂ → Cl* + [C₆H₆N]MoO₂Cl"}], "rates": {"celsius": [250, 400, 550], "gas_pressure_Pa": 10, "log10_collisions_with_a_site_per_second": [4.2, 4.2, 4.1], "the_whole_molecule": {"vibrations": "estimated", "entropy_of_adsorption_J_per_mol_K_at_400_C_and_1_bar": -187, "desorption": {"log10_prefactor_per_second_at_400_C": 17.7, "arrhenius_activation_energy_eV_at_400_C": {"r²SCAN+rVV10": 0.63, "optB88-vdW": 0.68, "HSE06-D3(BJ)": 0.74}, "log10_rate_constant_per_second": {"r²SCAN+rVV10": [11.6, 13.0, "at once"], "rev-vdW-DF2": ["at once", "at once", "at once"], "optB88-vdW": [11.1, 12.6, "at once"], "HSE06-D3(BJ)": [10.5, 12.2, 13.2]}}, "log10_share_of_sites_taken_if_it_did_not_react": {"r²SCAN+rVV10": [-7.4, -8.8, -9.7], "rev-vdW-DF2": [-9.2, -10.2, -10.8], "optB88-vdW": [-6.9, -8.5, -9.4], "HSE06-D3(BJ)": [-6.3, -8.0, -9.0], "spread": [2.9, 2.2, 1.8]}}, "reactions": [{"equation": "O–H* + MoO₂Cl₂ → O–MoO₂Cl* + HCl"}, {"equation": "O–H* + MoO₂Cl₂ → O–MoOCl₂(OH)*"}, {"equation": "[C₆H₆N]* + MoO₂Cl₂ → Cl* + [C₆H₆N]MoO₂Cl, where the inhibitor's group is in square brackets", "vibrations": "calculated and estimated", "over_its_transition_state_from_the_bound_molecule": {"log10_prefactor_per_second_at_400_C": 12.7, "log10_rate_constant_per_second": {"r²SCAN+rVV10": [6.0, 7.5, 8.4], "rev-vdW-DF2": [6.1, 7.6, 8.5], "optB88-vdW": [6.0, 7.5, 8.4], "HSE06-D3(BJ)": [5.6, 7.1, 8.2], "spread": [0.5, 0.5, 0.3]}}, "log10_rate_per_site_per_second_if_it_were_the_only_reaction": {"r²SCAN+rVV10": [-1.4, -1.3, -1.3], "rev-vdW-DF2": [-3.1, -2.6, -2.3], "optB88-vdW": [-1.0, -1.0, -1.0], "HSE06-D3(BJ)": [-0.8, -0.9, -0.9], "spread": [2.3, 1.7, 1.4]}}]}}, "run_times": ["annealing of the layer with the learned potential PET-MAD and D3(BJ), 2 runs (146 to 157 atoms): 630 to 980 s each on 16 vCPUs (AMD EPYC).", "search for the precursor's poses on the layer with the learned potential PET-MAD and D3(BJ), 2 runs (151 to 162 atoms): 956 to 1,022 s each on 16 vCPUs (AMD EPYC).", "search for the precursor's reaction in the layer with the learned potential PET-MAD and D3(BJ), 4 runs (151 to 162 atoms): 2,086 to 3,293 s each on 16 vCPUs (AMD EPYC, Intel Xeon).", "r²SCAN+rVV10 relaxation of a molecule in our DFT code, with the learned potential PET-MAD choosing the steps, 3 runs (2 to 17 atoms): 15 to 69 s each on 8 vCPUs (AMD EPYC).", "r²SCAN+rVV10 single point of a molecule in our DFT code, with a search for lower electronic states, 3 runs (2 to 17 atoms): 16 to 129 s each on 8 vCPUs (AMD EPYC).", "r²SCAN+rVV10 relaxation in our DFT code, with the learned potential PET-MAD choosing the steps, 21 runs (134 to 162 atoms): 38 to 273 s each on 16 vCPUs (AMD EPYC, Intel Xeon).", "anneals by molecular dynamics, and relaxations with a learned potential, and not DFT, 8 runs (151 to 162 atoms): 130 to 194 s each on one shared H100.", "r²SCAN+rVV10 single point in our DFT code, with a search for lower electronic states, 15 runs (134 to 162 atoms): 224 to 630 s each on 16 vCPUs (AMD EPYC).", "r²SCAN+rVV10 search for a saddle in our DFT code, with the learned potential PET-MAD choosing the steps, 7 runs (151 to 162 atoms): 118 to 852 s each on 16 vCPUs (AMD EPYC).", "rev-vdW-DF2 single point in our DFT code, with a search for lower electronic states, 2 runs (146 to 157 atoms): 68 to 101 s each on 16 vCPUs (AMD EPYC).", "optB88-vdW single point in our DFT code, with a search for lower electronic states, 2 runs (146 to 157 atoms): 86 to 93 s each on 16 vCPUs (AMD EPYC).", "HSE06-D3(BJ) single point in our DFT code, with a search for lower electronic states, 2 runs (146 to 157 atoms): 23 to 25 s each on one H200.", "rev-vdW-DF2 single point of a molecule in our DFT code, with a search for lower electronic states, 3 runs (2 to 17 atoms): 15 to 44 s each on 8 vCPUs (AMD EPYC).", "optB88-vdW single point of a molecule in our DFT code, with a search for lower electronic states, 3 runs (2 to 17 atoms): 11 to 42 s each on 8 vCPUs (AMD EPYC).", "HSE06-D3(BJ) single point of a molecule in our DFT code, with a search for lower electronic states, 2 runs (2 to 5 atoms): 14 to 23 s each on 8 vCPUs (AMD EPYC).", "rev-vdW-DF2 single points on 3 structures in our DFT code, with a search for lower electronic states (162 atoms): 505 s on 16 vCPUs (AMD EPYC).", "optB88-vdW single points on 3 structures in our DFT code, with a search for lower electronic states (162 atoms): 352 s on 16 vCPUs (AMD EPYC).", "HSE06-D3(BJ) single points on 3 structures in our DFT code, with a search for lower electronic states (162 atoms): 109 s on one H200.", "HSE06-D3(BJ) single point of a molecule in our DFT code, with a search for lower electronic states (17 atoms): 13 s on one H200.", "rev-vdW-DF2 single points on 9 structures in our DFT code, with a search for lower electronic states (151 atoms): 836 s on 16 vCPUs (AMD EPYC).", "optB88-vdW single points on 9 structures in our DFT code, with a search for lower electronic states (151 atoms): 1,268 s on 16 vCPUs (AMD EPYC).", "HSE06-D3(BJ) single points on 9 structures in our DFT code, with a search for lower electronic states (151 atoms): 177 s on one H200.", "r²SCAN+rVV10 force constants by finite differences in our DFT code, 4 runs (146 to 151 atoms): 236 to 1,057 s each on 16 vCPUs (AMD EPYC).", "r²SCAN+rVV10 force constants by finite differences in our DFT code (5 atoms): 143 s on 8 vCPUs (AMD EPYC)."]}